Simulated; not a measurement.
{"formula": "SrMgP2O7", "space_group": "P2_1/c", "property": "spin–orbit splittings at the band edges", "method": {"name": "r²SCAN with spin–orbit coupling", "program": "dft", "known_error": "In our tests on 11 semiconductors with no atom heavier than tellurium, r²SCAN's split-off energies were typically 5% under the measured ones (in Carrier and Wei, arXiv:cond-mat/0403409), while its gaps are usually too narrow, and its spin splittings have had only one test against measurement (Sakano et al., arXiv:1205.3005)."}, "notes": ["The bands, and so the gap, were made self-consistent with spin–orbit coupling, with no atom moved.", "The crystal has an inversion, which with time reversal keeps every level twofold, so no band's spins are split.", "The remaining notes are on the crystal's structure and ground state.", "The gap in r²SCAN is typically 20 to 30% too narrow, by our tests."], "values": {"r²SCAN_gap_without_the_coupling_eV": 6.26, "r²SCAN_gap_with_the_coupling_eV": 6.26, "valence_top_at": "Γ", "conduction_bottom_at": "Γ", "valence_spin_splitting_meV": 0, "valence_spin_splitting_coefficient_α_eV_Å": 0, "conduction_spin_splitting_meV": 0, "conduction_spin_splitting_coefficient_α_eV_Å": 0}, "structure": {"cell": {"a": 5.312, "b": 8.291, "c": 13.748, "beta": 112.15}, "sites": [["Sr", "4e", 0.0077, 0.1609, 0.2213], ["Mg", "4e", 0.2854, 0.6493, 0.6089], ["P", "4e", 0.3355, 0.2, 0.02], ["P", "4e", 0.4218, 0.0352, 0.6672], ["O", "4e", 0.1081, 0.1892, 0.9123], ["O", "4e", 0.203, 0.0635, 0.7109], ["O", "4e", 0.2748, 0.0966, 0.1007], ["O", "4e", 0.312, 0.6165, 0.7642], ["O", "4e", 0.3239, 0.1143, 0.5526], ["O", "4e", 0.3797, 0.668, 0.4773], ["O", "4e", 0.4734, 0.6409, 0.1534]], "relaxed_in": "r²SCAN", "starting_structure": "a measured one from the Crystallography Open Database"}, "ground_state": {"method": "r²SCAN", "program": "dft", "energy_above_hull_meV_per_atom": 0, "magnetic_order": "none"}, "notes_on_the_results": {"notes": ["Without the coupling, neither edge is a threefold level that lies clear of the other bands, so no split-off energy is given."]}, "run_times": {"this_property": ["r²SCAN+SOC single point with band energies (44 atoms, 24 k-points, with a search for the band edges over many further k-points): 34 s on 16 vCPUs (AMD EPYC)."]}}